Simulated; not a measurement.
{"formula": "MgGeO3", "space_group": "C2/c", "property": "point defect", "of": {"defect": "O vacancy", "site": ["O", "8f", 0.1172, 0.2566, 0.1182]}, "method": {"name": "r²SCAN supercell at one k-point, searched from several starting structures in PBEsol, corrected for its size, and set against HSE06's band edges", "program": "VASP 6.6.1, with our DFT code for the band edges and the permittivity, and pydefect 0.10.1 for the correction", "known_error": "Seven anion vacancies' levels were 0.6 eV from measured ones on average; formation energies were 0.5 eV off for Schottky and Frenkel pairs, nearly all in halides, and a like calculation of neutral oxygen vacancies was 0.8 eV off."}, "notes": ["Charges from +2 to 0 were calculated, in a supercell of 80 atoms whose images lie 10.0 Å apart. There, at one mean-value k-point, away from Γ, VASP relaxed nine defect structures with PBEsol, and then, with r²SCAN, the best at each charge that the defect held. A relaxation stops, often at its first step in the second functional, once it is predicted to gain under 4 meV more in the first or 8 meV in the second, and that gain is counted. One that runs out of steps may have up to 50 meV left. The size correction (after Kumagai and Oba) uses a static permittivity of 7.5 to 9.0 by axis. Of three sites it is on the one that is lowest at a charge of +2, by 0.49 and 0.96 eV in PBEsol. Its other charges were started only there, and on another site its levels may differ.", "The remaining notes are on the crystal's structure and ground state.", "The gap in r²SCAN is typically 20 to 30% too narrow, by our tests."], "caution": "Some of these results are doubtful; see the notes after them.", "structure": {"cell": {"a": 9.604, "b": 8.931, "c": 5.163, "beta": 100.84}, "sites": [["Mg", "4e", 0, 0.0926, 0.25], ["Mg", "4e", 0, 0.7305, 0.25], ["Ge", "8f", 0.1997, 0.4052, 0.29], ["O", "8f", 0.116, 0.0904, 0.6309], ["O", "8f", 0.1172, 0.2566, 0.1182], ["O", "8f", 0.1389, 0.4302, 0.5981]], "relaxed_in": "r²SCAN", "starting_structure": "a measured one from the Crystallography Open Database"}, "values": {"host_band_gap_eV": 4.59, "stable_charges": [2, 0], "further_charges_may_be_stable": true, "transition_levels": [{"charges": "+2/0", "above_valence_band_eV": 1.71, "below_conduction_band_eV": 2.89}], "formation_energy_with_fermi_level_at_valence_band_top_eV": {"+2": -2.56, "+1": -0.79, "0": 0.85}, "formation_energy_with_fermi_level_in_mid_gap_eV": 0.85, "growth_for_these_energies": {"favours_the_defect": "most", "chemical_potentials_from_elements_at_0_K_eV": {"O": -2.77}, "in_equilibrium_with": ["elemental Ge", "solid Mg₂GeO₄ from the Materials Project"]}, "opposite_growth": {"chemical_potentials_from_elements_at_0_K_eV": {"O": -1.1}, "in_equilibrium_with": ["O₂ gas at 1000 K and 1 bar"], "adds_to_formation_energy_eV": 1.67}, "capture_of_a_carrier": {"charge_before": 2, "captures": "electron", "zero_phonon_line_eV": 2.82, "relaxation_energy_eV": 2.44, "mean_phonon_energy_meV": 18, "huang_rhys_factor": 136.1, "classical_barrier_to_nonradiative_capture_eV": 0.02, "emission_peak_if_radiative_eV": null, "emission_width_at_300_K_eV": null}}, "ground_state": {"method": "r²SCAN", "program": "our DFT code", "energy_above_hull_meV_per_atom": 0, "magnetic_order": "none"}, "notes_on_the_results": {"notes": ["Aligned by the mean electrostatic potential, HSE06's valence-band top lies 0.84 eV below r²SCAN's, and its conduction-band bottom 0.30 eV above r²SCAN's, whose gap is 3.45 eV with the supercell's settings. Unless it is said below, a deep level stays put while those edges move, so its depth changes by that edge's shift.", "The level (+2/0) takes more than one electron at once, but there the charge +1 lies 0.06 eV higher, so near that a negative U isn't shown.", "At a charge of +2, one Ge atom nearby moves 1.3 Å away from the site, and then has 4 O at 1.72 to 1.97 Å. At a charge of 0, its nearest Ge (at first 1.71 Å away) moves about 0.25 Å inwards, and its 2 nearest Mg (at first 2.03 Å away) move about 0.15 Å outwards.", "At a charge of +2 the defect can capture an electron from the conduction-band bottom, which frees 2.82 eV. The atoms then move, by 11.5 amu^½ Å in mass-weighted distance, and give 2.44 eV to phonons, so the emission peaks at 0.38 eV. Of that relaxation, 0.23 eV is the correction for the cell's size, mostly for the ions' polarisation beyond it. The motion and its forces are only those within the cell. By the forces that set off that motion, the phonons' mean energy is 18 meV, and so the Huang–Rhys factor is 136. That makes the band 0.49 eV wide at half its height in the cold, and 0.85 eV at 300 K. The two states' parabolas cross 0.02 eV up, which is the classical barrier to capture without light. Any error in HSE06's gap passes into these energies. This capture is at the level (+2/+1), 1.77 eV above the valence-band top and 2.82 eV below the conduction-band bottom. That isn't among the levels above, since the state at a charge of +1 misses being stable by 0.06 eV where it comes nearest. In that state, with one unpaired electron and 44% of the atoms' spin on one Ge, its nearest Ge (at first 1.71 Å away) moves about 0.05 Å outwards, and its 2 nearest Mg (at first 2.03 Å away) move about 0.2 Å outwards. Stiff modes rule the phonons' mean energy, so the Huang–Rhys factor is a lower bound. By these energies so much of what the capture frees goes to phonons that it would hardly give light, so its peak and width are only for information. In our tests in GaN, this method's emission peaks were 0.15 to 0.9 eV too low.", "No run was made at a negative charge, since the search stops where PBEsol shows no level of the defect's own for more electrons, so such a state isn't ruled out.", "O₂ is taken as no richer than at 1000 K and 1 bar, and all else is at 0 K. With the Fermi level less than 1.28 eV above the valence-band top its energy is below zero, so it would form until it had pushed the Fermi level back.", "Only the nearest neighbours are listed, so longer bonds may be left out. HSE06 often makes so wide a gap too narrow, by a few tenths of an eV or, in the widest, by over 2 eV, so levels may lie further from one edge or both than is given, and one just inside the true gap may be missed. The edges' error also passes into the formation energies of charged states, and of those with a shallow or localised carrier."]}, "run_times": {"this_property": ["Our DFT code, r²SCAN single point (20 atoms, 48 k-points): 9 s on 4 vCPUs (AMD EPYC).", "Our DFT code, HSE06 single point with band energies (20 atoms, 30 k-points, bands at 1 k-point): 48 s on 16 vCPUs (AMD EPYC).", "Our DFT code, r²SCAN single point with band energies (20 atoms, 90 k-points, bands at 4 k-points): 15 s on 4 vCPUs (AMD EPYC).", "Our DFT code, r²SCAN DFPT Γ-point phonons, permittivity and Born charges with their ground state (20 atoms, 48 k-points, further k-points of its own for the field's response): 42 s on 16 vCPUs (AMD EPYC).", "pydefect, finite-size charge corrections, 10 runs: 2 to 3 s each on 4 vCPUs, summing to 23 s.", "Its runs, timed or not, include those on the perfect crystal, and any on an element, but not those behind its hull of competing phases."]}}